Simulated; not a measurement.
{"formula": "NiRh2In3", "space_group": "P-3m1", "property": "electric field gradients and quadrupole couplings", "method": {"name": "r²SCAN", "program": "dft", "known_error": "In our tests on 74 crystals, 83 quadrupole couplings of various elements lay typically 10% from the measured ones, and within 25% four times in five, though small ones can be far off."}, "notes": ["The gradients are for atoms at rest. Vzz is the tensor's principal value of largest size. A coupling is the size of eQVzz/h, for the isotope's tabulated quadrupole moment Q (Stone, IAEA, INDC(NDS)-0833, 2021). A site's number counts its element's sites in the structure's order.", "Spin–orbit coupling is left out, which can move the gradients at and beside In. In our tests it moved some heavy elements' by next to nothing, and Bi's in Bi₂Se₃ by over half."], "caution": "Some of these results are doubtful; see the notes after them.", "values": {"sites": {"Ni": {"Vzz_1e21_V_per_m2": null}, "Rh1": {"Vzz_1e21_V_per_m2": null}, "Rh2": {"Vzz_1e21_V_per_m2": -0.66, "asymmetry": 0.0}, "Rh3": {"Vzz_1e21_V_per_m2": null}, "In1": {"Vzz_1e21_V_per_m2": -1.92, "asymmetry": 0.0, "Vzz_axis": "along c (towards a neighbouring Rh)", "isotope": "115In", "quadrupole_coupling_size_MHz": 35.9, "highest_NQR_line_MHz": 5.98}, "In2": {"Vzz_1e21_V_per_m2": 2.61, "asymmetry": 0.0, "Vzz_axis": "along c (along its bonds to Ni and Rh)", "isotope": "115In", "quadrupole_coupling_size_MHz": 48.7, "highest_NQR_line_MHz": 8.12}, "In3": {"Vzz_1e21_V_per_m2": -0.43, "asymmetry": 0.0, "Vzz_axis": "along c (along its bonds to Ni and Rh)", "isotope": "115In", "quadrupole_coupling_size_MHz": 8.09, "highest_NQR_line_MHz": 1.35}}}, "structure": {"cell": {"a": 4.496, "c": 11.037}, "sites": [["Ni", "2d", "1/3", "2/3", 0.1682], ["Rh", "1a", 0, 0, 0], ["Rh", "1b", 0, 0, 0.5], ["Rh", "2d", "1/3", "2/3", 0.6675], ["In", "2c", 0, 0, 0.2466], ["In", "2d", "1/3", "2/3", 0.4142], ["In", "2d", "1/3", "2/3", 0.9177]], "relaxed_in": "r²SCAN", "starting_structure": "a calculated one from the Alexandria database"}, "ground_state": {"method": "r²SCAN", "program": "dft", "energy_above_hull_meV_per_atom": 62, "magnetic_order": "none"}, "notes_on_the_results": {"notes": ["In 10²¹ V/m², Vzz comes out as +0.07 (asymmetry 0.00) at Ni, −0.15 (asymmetry 0.00) at Rh1 and −0.08 (asymmetry 0.00) at Rh3. That isn't given as a value, since it changes much with the k-points.", "At In3, a coarser mesh of k-points changes the gradient by 14%.", "By Löwdin's projections, In1's p orbital along the axis of Vzz holds 0.73 electrons, and the two across it 0.74 each on average; In2's p orbital along the axis of Vzz holds 0.71 electrons, and the two across it 0.71 each on average; In3's p orbital along the axis of Vzz holds 0.76 electrons, and the two across it 0.74 each on average. These counts move charge from anions to cations, so they compare only between sites with like neighbours, and to about 0.03 electron. In our tests an imbalance of under 0.2 electron followed the gradient poorly.", "At Rh2, a coarser mesh of k-points may change the gradient by up to a quarter, or by 0.04 × 10²¹ V/m² where it is small."]}, "run_times": {"this_property": ["r²SCAN single point with electric field gradients (12 atoms, 1,125 k-points): 13 s on 16 vCPUs (AMD EPYC).", "r²SCAN single point with electric field gradients (12 atoms, 605 k-points): 23 s on 4 vCPUs (AMD EPYC).", "r²SCAN single point (12 atoms, 605 k-points): 36 s on 4 vCPUs (AMD EPYC).", "Together these used 7.4 vCPU-minutes."]}}